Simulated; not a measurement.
{"formula": "Rb4Ce3DyS8", "space_group": "R-3m", "property": "magnetic ground state among collinear orders", "method": {"name": "r²SCAN+rVV10", "program": "our DFT code", "known_error": "On compounds of Ce, Yb and the actinides in our tests, it told rightly whether a magnet has a net moment or is an antiferromagnet in 29 of 41, and gave moments to 30 of 43 that have no magnetic order. Its competing phases and elements may have used any of our builds. Put on one zero, their energies agreed within 0.13 meV per atom in nine of ten, but about one magnetic run in fifty ended in another state."}, "notes": ["The moments are spins alone, and a site's is that within a sphere whose radius is about 0.4 of its atom's shortest bond.", "Dy is calculated as trivalent, with its 4f electrons held in the core, so their moment and levels are left out. Its PAW file is pslibrary's, regenerated with an added f projector that was set by agreement with VASP.", "r²SCAN leaves the 4f electron of trivalent Ce at the Fermi level, which can make an insulator a metal. A partly filled 4f shell has several states in r²SCAN, and a calculation can end in one that is up to 0.1 eV per atom above the lowest.", "Beside the open 4f shell of trivalent Ce, Eu or Yb, the gap in r²SCAN+rVV10 usually opens at the 4f levels, and was 4 to 8 times too narrow in our tests on five oxides.", "The moment on Ce is the spin alone, without the orbital moment, which opposes the spin and is usually larger."], "caution": "Some of these results are doubtful; see the notes after them.", "structure": {"cell": {"a": 8.382, "c": 22.824}, "sites": [["Rb", "3a", 0, 0, 0], ["Rb", "9e", 0.5, 0, 0], ["Ce", "9d", 0.5, 0, 0.5], ["Dy", "3b", 0, 0, 0.5], ["S", "6c", 0, 0, 0.2334], ["S", "18h", 0.1618, 0.8382, 0.5657]], "relaxed_in": "r²SCAN+rVV10", "starting_structure": "a calculated one from the Alexandria database"}, "values": {"magnetic_order_without_the_4f_moments_of_Dy": "ferrimagnetic", "kind_of_order_is_decided_in_this_method": false, "net_moment_without_the_4f_moments_of_Dy_μB_per_formula_unit": 1.0, "magnetisation_without_the_4f_moments_of_Dy_T": 0.025, "site_moments_without_the_4f_moments_of_Dy_μB": {"Ce": [0.99, -0.99]}, "list_of_orders": [{"order": "the ground state's order (spins opposed in 2/3 of the Ce–Ce pairs at 4.19 Å, 2/3 at 7.26 Å and 2/3 at 7.98 Å)", "energy_meV_per_magnetic_atom": -75}, {"order": "parallel spins", "energy_meV_per_magnetic_atom": 0}, {"order": "spins opposed in none of the Ce–Ce pairs at 4.19 Å, none at 7.26 Å and all at 7.98 Å", "energy_meV_per_magnetic_atom": 0.0}, {"order": "spins opposed in 2/3 of the Ce–Ce pairs at 4.19 Å, 1/3 at 7.26 Å and 1/3 at 7.98 Å", "energy_meV_per_magnetic_atom": 0.1}]}, "ground_state": {"method": "r²SCAN+rVV10", "program": "our DFT code", "energy_above_hull_meV_per_atom": 5}, "notes_on_the_results": {"notes": ["By their coarse meshes of k-points, the list's energies can be several meV off.", "The magnetic order is undecided, since the states that were compared may fill their orbitals differently. The values are for the one that ends lowest. Spins are opposed in 2/3 of the Ce–Ce pairs at 4.19 Å.", "This is the lowest state found from five collinear starts. The list's distances and energies, per Ce, are from rougher runs with fewer k-points, on the structure relaxed from parallel spins. With the full k-points, and relaxed only where that promised a gain, this state lies 75 meV per Ce below parallel spins. Relaxing this order promised next to no gain, so its structure is the one to which the parallel start relaxed. The list leaves out the state without moments, which lies at +546.", "In our runs on such 4f spins, the parallel order and the best opposed one mostly lie within a few meV, so a difference this large probably comes from another filling of the 4f orbitals. So the order is in doubt."]}}